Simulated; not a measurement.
{"formula": "K2Li2ThO4", "space_group": "C2/m", "property": "effective masses", "method": {"name": "r²SCAN without spin–orbit coupling or phonons, as the bare bands' conductivity masses, averaged over each edge's carriers at 300 K", "program": "The DFT code and BoltzTraP2 26.3.1"}, "notes": ["A carrier's mass is the harmonic mean over directions.", "The distance to the next band is the least at one k-point, among the states within 0.1 eV of the edge.", "In reality an actinide's 5f bands are much changed by spin–orbit coupling and by correlation, which are left out, so the figures for any edge that is made of them are only a rough guide.", "Coordinates of k are in the reciprocal axes of the conventional cell.", "The remaining notes are on the crystal's structure and ground state.", "The gap in r²SCAN is typically 20 to 30% too narrow, by our tests.", "With spin–orbit coupling a gap in r²SCAN is usually too narrow, so it needn't be nearer the real one than the gap without."], "caution": "Some of these results are doubtful; see the notes after them.", "values": {"electron_mass_mₑ": 0.56, "electron_masses_by_direction_mₑ": {"at 3° from c": 0.5, "along b": 0.57, "at 3° from the normal to the bc plane": 0.65}, "electron_density_of_states_mass_mₑ": 0.56, "effective_density_of_conduction_states_at_300_K_per_cm3": 1e+19, "conduction_bottom_at": "Γ", "distance_to_the_next_conduction_band_eV": 0.99, "hole_mass_mₑ": 3.6, "hole_masses_by_direction_mₑ": {"along b": 2.5, "at 3° from the normal to the bc plane": 3.3, "at 3° from c": 7.6}, "hole_density_of_states_mass_mₑ": 5.4, "effective_density_of_valence_states_at_300_K_per_cm3": 3.1e+20, "valence_top_at": "zone-boundary point k = (0.5, 0.5, −0.5)", "distance_to_the_next_valence_band_eV": 0.07}, "structure": {"cell": {"a": 12.683, "b": 3.586, "c": 6.644, "beta": 114.43}, "sites": [["K", "4i", 0.141, 0, 0.5798], ["Li", "4i", 0.3167, 0, 0.0248], ["Th", "2a", 0, 0, 0], ["O", "4i", 0.1985, 0, 0.132], ["O", "4i", 0.4857, 0, 0.216]], "relaxed_in": "r²SCAN", "starting_structure": "a calculated one from the Alexandria database"}, "ground_state": {"method": "r²SCAN", "program": "dft", "energy_above_hull_meV_per_atom": 49, "magnetic_order": "none"}, "notes_on_the_results": {"notes": ["The remaining notes are on the crystal's structure and ground state.", "Started from a learned potential's guess instead, DFT relaxes the crystal into another form, with space group C2/m and 15.94 Å³ per atom, which is 6 meV per atom lower, and which the energy above the hull doesn't count."], "on_the_method": {"known_error": "We have no test on bands as narrow as its holes', whose masses depend strongly on the functional, and whose real carriers often hop as small polarons."}}, "run_times": {"this_property": ["r²SCAN single point with band energies (9 atoms, 80 k-points, bands at 121 k-points): 14 s on 4 vCPUs (Intel Xeon).", "r²SCAN single point with band energies, 4 runs (9 atoms, 80 k-points): from 8 s (bands at 300 k-points) to 13 s (bands at 320 k-points) on 16 vCPUs (Intel Xeon), summing to 41 s.", "BoltzTraP2, band interpolation and Boltzmann transport (9 atoms, 4 bands, 600 irreducible k-points): 11 s on 4 vCPUs (Intel Xeon).", "Together these used 13 vCPU-minutes."]}}